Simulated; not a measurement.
{"formula": "La7Rh5", "space_group": "C2/m", "property": "optical response and colour of a metal", "method": {"name": "r²SCAN", "program": "dft", "known_error": "In our tests on 21 metals, its reflectance near 633 nm missed the measured one by 4 percentage points in the median, but by 19 to 28 in copper, TiN and AuAl₂, and in an earlier test by 38 in VN."}, "notes": ["The spectrum is that of independent particles, without local fields or spin–orbit coupling. The free electrons' damping isn't calculated, but taken as 0.1 eV. The transitions between bands are smeared by 0.1 eV, and their lifetimes, which would smooth peaks and dips, are left out.", "A reflectance is a flat surface's at normal incidence, and the colour is that of its mirror reflection in daylight. They and ε are means over polarisations. The film is free-standing and has that mean ε, and the sunlight is AM1.5G. The sphere is far smaller than the wavelength, and a value for a range is a mean over photon energy. The dip is the lowest clear local minimum from 390 to 750 nm, and its place is only rough.", "r²SCAN misplaces the f levels of La, so the transitions from or to them are unreliable.", "The lowest plasmon is taken as the first energy at which ε₁ rises through zero with an ε₂ under 2, or under 5 if that zero is sharp. The strongest peak of energy loss can lie far higher. Over 8 eV ε₁ often grazes zero, so the plasmon can be many eV wide, and another zero could have counted. Its energy hasn't been tested against measurement."], "values": {"unscreened_plasma_energy_of_free_electrons_eV": 2.77, "least_unscreened_plasma_energy_over_polarisations_eV": 2.62, "polarisation_of_plasmon_and_onset": "in the direction in which the crystal conducts best", "lowest_plasmon_eV": 10.59, "interband_onset_eV": null, "reflectance_percent": {"450 nm": 50, "550 nm": 52, "633 nm": 52, "650 nm": 52}, "permittivity_at_633_nm": {"ε1": 3.0, "ε2": 21}, "dip_in_reflectance": {"wavelength_nm": 430, "reflectance_percent": 50}, "interband_ε2": {"0.5 eV": 56, "0.75 eV": 37, "1 eV": 28, "1.25 eV": 23, "1.5 eV": 23, "2 eV": 21, "3 eV": 15, "5 eV": 7.4}, "colour_CIELAB": {"L*": 77, "a*": -1, "b*": 2, "C*": 2}, "sunlight_absorbed_by_an_opaque_piece_percent": 45, "daylight_through_a_10_nm_film_percent": 22, "width_of_hyperbolic_range_eV": 0.0, "absorption_of_a_small_sphere_in_water_um2_per_um3": {"400 to 700 nm": 14, "700 to 1350 nm": 5.6}, "mean_interband_ε2_from_800_to_2500_nm": 31}, "structure": {"cell": {"a": 13.669, "b": 4.06, "c": 12.455, "beta": 105.9}, "sites": [["La", "2a", 0, 0, 0], ["La", "4i", 0.1552, 0, 0.5525], ["La", "4i", 0.2385, 0, 0.86], ["La", "4i", 0.4578, 0, 0.7148], ["Rh", "2d", 0, 0.5, 0.5], ["Rh", "4i", 0.1934, 0, 0.3121], ["Rh", "4i", 0.386, 0, 0.074]], "relaxed_in": "r²SCAN", "starting_structure": "a calculated one from the Alexandria database"}, "ground_state": {"method": "r²SCAN", "program": "dft", "energy_above_hull_meV_per_atom": 20, "magnetic_order": "none"}, "notes_on_the_results": {"notes": ["The free electrons' plasma energy is 2.77 eV (3.0 at 34° from a, 2.7 along b and 2.6 at 18° from c). The plasmon is given for light polarised in the direction in which the crystal conducts best. That polarisation's ε₁ first rises through zero at 1.24 eV, but with an ε₂ of 22 that is too damped to count as a plasmon. The lowest zero that is sharp, or has little loss, is the plasmon at 10.59 eV.", "For light polarised in the direction in which the crystal conducts best, the ε₂ of the transitions between bands is already over 1 at 0.3 eV, the lowest energy that is looked at, so no onset is given. A clear window, in which it stays under 1 just above the plasmon, is looked for only where the plasmon lies under 5 eV.", "At 633 nm, depending on the polarisation, the reflectance runs from 47 to 57%, a contrast of 10 points.", "The absorption of a small sphere of it in water has no strong, clear peak between 0.5 and 5 eV, but rises to 71 μm² per μm³ by 5 eV. The sphere's plasmon needs ε₁ near −3.5 and a small ε₂.", "From 2.20 eV to 3.32 eV, ε₁ is negative for one polarisation and positive for another, and that is the widest of several such stretches. But to count as hyperbolic it has to be larger in size than ε₂ in both, and no such range is 0.05 eV wide. Within that stretch it comes nearest at 2.47 eV, where ε is −3.4 + 19i along b and 3.2 + 18i at 29° from c."]}, "run_times": {"this_property": ["r²SCAN single point with independent-particle optics (12 atoms, 225 k-points, 282 bands, k·p interpolation between the k-points): 1.9 min on 16 vCPUs (AMD EPYC)."]}}